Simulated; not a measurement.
{"formula": "Y3PuS6", "space_group": "P2_1/m", "property": "Bader charges", "method": {"name": "r²SCAN, with Bader's analysis of the density", "program": "our DFT code", "known_error": "In our tests on over 100 crystals, our DFT code's and VASP's mean charges of an element differed by 0.01 e in the median, and by about 0.3 e at most, in perchlorates, where our DFT code's match a calculation with all the electrons."}, "notes": ["Sites are numbered by element in the order of the structure's list, and are given only where an element's atoms differ by 0.05 e or more.", "A Bader charge is not an oxidation state: in a salt it's usually smaller, and in an alloy it also counts how the atoms share the space.", "Our own script averages the atoms' charges, and gives any maximum of the density on a bond between two like atoms of a non-metal or metalloid to those atoms.", "The values leave out spin–orbit coupling.", "The remaining notes are on the crystal's structure and ground state.", "A partly filled 5f shell has several states in r²SCAN, and a calculation can end in one that is up to 0.1 eV per atom above the lowest, with another gap and another ranking of the magnetic orders.", "r²SCAN puts the filled 5f levels of plutonium too high and the empty ones too low, so the real gap may be much wider than r²SCAN's.", "With spin–orbit coupling a gap in r²SCAN is usually too narrow, so it needn't be nearer the real one than the gap without.", "r²SCAN can choose the wrong magnetic order, or give one to a crystal that really has none."], "caution": "The crystal's structure or ground state is in some doubt; see the notes after the results.", "values": {"mean_charges_e": {"Y": 2.04, "Pu": 1.87, "S": -1.33}, "charges_of_unlike_sites_e": {"S1": -1.33, "S2": -1.38, "S3": -1.28, "S4": -1.35, "S5": -1.31, "S6": -1.33}, "mean_basin_volumes_Å3": {"Y": 14.5, "Pu": 20.3, "S": 28.7}}, "structure": {"cell": {"a": 11.057, "b": 3.979, "c": 11.306, "beta": 108.54}, "sites": [["Y", "2e", 0.063, 0.25, 0.1671], ["Y", "2e", 0.3401, 0.25, 0.9158], ["Y", "2e", 0.8193, 0.25, 0.4961], ["Pu", "2e", 0.4509, 0.25, 0.3102], ["S", "2e", 0.023, 0.25, 0.3878], ["S", "2e", 0.1027, 0.25, 0.9379], ["S", "2e", 0.3836, 0.25, 0.5389], ["S", "2e", 0.5821, 0.25, 0.9038], ["S", "2e", 0.6926, 0.25, 0.2486], ["S", "2e", 0.7592, 0.25, 0.7257]], "relaxed_in": "r²SCAN", "starting_structure": "a calculated one from the Alexandria database"}, "ground_state": {"method": "r²SCAN", "program": "our DFT code", "energy_above_hull_meV_per_atom": 3, "magnetic_order": "antiferromagnetic", "kind_of_order_is_decided_in_this_method": false}, "notes_on_the_results": {"notes": ["The remaining notes are on the crystal's structure and ground state.", "The ground state's moments on plutonium are the spins alone, without the orbital moments that spin–orbit coupling brings. The real moments on plutonium, and their order, may be quite different, or they may vanish.", "The magnetic order is undecided, since the lowest states are too close to rank with confidence.", "The gap depends on the order: in r²SCAN and on the same k-points, another state, with a net moment of 5.0 μB per formula unit, has a gap that is 0.11 eV narrower.", "The ground state's band edges weren't searched for again with spin–orbit coupling, so its gap with that may be too wide."]}, "run_times": {"this_property": ["Our DFT code, r²SCAN single point with Bader charges (40 atoms, 40 k-points, spin-polarised): 6.0 min on 16 vCPUs (Intel Xeon)."]}}